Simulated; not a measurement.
{"formula": "AlNbO4", "space_group": "C2/m", "property": "relaxed structure and formation energy", "method": {"name": "r²SCAN", "program": "dft", "known_error": "On oxides and halides in our tests, it missed measured formation enthalpies by 0.07 eV per atom and volumes by 1% on average. Its competing phases and elements may have used any of our builds. Put on one zero, their energies agreed within 0.13 meV per atom in nine of ten, but about one magnetic run in fifty ended in another state."}, "notes": ["The hull is built from a list of measured and predicted phases of these elements, in the same method. Most of those were relaxed by a learned potential and then loosely by DFT, which in a few left the potential's cell as it was.", "In our tests the cohesive energies of 22 transition metals missed by 0.4 eV per atom on average, and a compound carries its elements' errors in proportion.", "A label such as Al1 counts that element's sites, in the structure's order.", "The formation energy is relative to fcc Al, bcc Nb and O₂ molecules.", "In a wide-gap oxide of Ti, V, Nb, Ta, Mo or W, the gap in r²SCAN is typically 0 to 15% below the measured edge of absorption, by our tests."], "structure": {"cell": {"a": 12.108, "b": 3.766, "c": 37.151, "beta": 90.74}, "sites": [["Al", "4i", 0.0141, 0, 0.2206], ["Al", "4i", 0.1445, 0, 0.0524], ["Al", "4i", 0.1831, 0, 0.3875], ["Al", "4i", 0.3073, 0, 0.115], ["Al", "4i", 0.3528, 0, 0.5538], ["Al", "4i", 0.4778, 0, 0.2798], ["Nb", "4i", 0.0104, 0, 0.1228], ["Nb", "4i", 0.1543, 0, 0.9548], ["Nb", "4i", 0.1808, 0, 0.29], ["Nb", "4i", 0.3101, 0, 0.2116], ["Nb", "4i", 0.3506, 0, 0.4563], ["Nb", "4i", 0.4797, 0, 0.3774], ["O", "4i", 0.0032, 0, 0.9389], ["O", "4i", 0.0066, 0, 0.2741], ["O", "4i", 0.023, 0, 0.383], ["O", "4i", 0.0264, 0, 0.1711], ["O", "4i", 0.1408, 0, 0.0026], ["O", "4i", 0.1456, 0, 0.7836], ["O", "4i", 0.1575, 0, 0.1048], ["O", "4i", 0.1621, 0, 0.8902], ["O", "4i", 0.165, 0, 0.228], ["O", "4i", 0.176, 0, 0.4404], ["O", "4i", 0.1927, 0, 0.5493], ["O", "4i", 0.194, 0, 0.3381], ["O", "4i", 0.2934, 0, 0.1636], ["O", "4i", 0.3152, 0, 0.0598], ["O", "4i", 0.3196, 0, 0.9488], ["O", "4i", 0.3263, 0, 0.2734], ["O", "4i", 0.3346, 0, 0.394], ["O", "4i", 0.3457, 0, 0.6067], ["O", "4i", 0.3622, 0, 0.7155], ["O", "4i", 0.3637, 0, 0.5044], ["O", "4i", 0.4668, 0, 0.118], ["O", "4i", 0.4667, 0, 0.3292], ["O", "4i", 0.4852, 0, 0.2268], ["O", "4i", 0.4958, 0, 0.4397]], "relaxed_in": "r²SCAN", "before_relaxation": {"source": "a calculated one from the Materials Project", "space_group": "P-1", "cell": {"a": 3.822, "b": 6.41, "c": 37.556, "alpha": 90.86, "beta": 90.37, "gamma": 107.2}, "sites": [["Al", "2i", 0.0132, 0.0338, 0.2207], ["Al", "2i", 0.1532, 0.2989, 0.946], ["Al", "2i", 0.1799, 0.3686, 0.3857], ["Al", "2i", 0.32, 0.6322, 0.1126], ["Al", "2i", 0.3507, 0.7034, 0.4477], ["Al", "2i", 0.4864, 0.9639, 0.2797], ["Nb", "2i", 0.0237, 0.0376, 0.1229], ["Nb", "2i", 0.143, 0.2956, 0.0437], ["Nb", "2i", 0.1905, 0.3699, 0.2891], ["Nb", "2i", 0.3097, 0.629, 0.2104], ["Nb", "2i", 0.3505, 0.698, 0.5452], ["Nb", "2i", 0.4806, 0.9651, 0.3776], ["O", "2i", 0.005, 0.9956, 0.94], ["O", "2i", 0.013, 0.0206, 0.2735], ["O", "2i", 0.0232, 0.05, 0.3829], ["O", "2i", 0.0297, 0.0575, 0.1714], ["O", "2i", 0.1369, 0.2754, 0.9953], ["O", "2i", 0.1457, 0.2851, 0.784], ["O", "2i", 0.1535, 0.3113, 0.8933], ["O", "2i", 0.1615, 0.3371, 0.2267], ["O", "2i", 0.1717, 0.3289, 0.1067], ["O", "2i", 0.1787, 0.3608, 0.4404], ["O", "2i", 0.1848, 0.3671, 0.5512], ["O", "2i", 0.1993, 0.3953, 0.3373], ["O", "2i", 0.3036, 0.6088, 0.1619], ["O", "2i", 0.3121, 0.6178, 0.9506], ["O", "2i", 0.3203, 0.6445, 0.0599], ["O", "2i", 0.3308, 0.6706, 0.3956], ["O", "2i", 0.3382, 0.6614, 0.2731], ["O", "2i", 0.3475, 0.6898, 0.6094], ["O", "2i", 0.355, 0.7179, 0.716], ["O", "2i", 0.3587, 0.7161, 0.4971], ["O", "2i", 0.4701, 0.9368, 0.3291], ["O", "2i", 0.4789, 0.9512, 0.1173], ["O", "2i", 0.4867, 0.9771, 0.2266], ["O", "2i", 0.4994, 0.997, 0.4395]]}}, "values": {"formation_energy_eV_per_atom": -3.077, "energy_above_hull_meV_per_atom": 14, "cohesive_energy_eV_per_atom": 6.64, "band_gap_eV": 3.41, "gap_is_direct": false, "least_direct_gap_eV": 3.55, "density_g_per_cm3": 4.33, "volume_Å3_per_atom": 11.76, "magnetic_order": "none", "dimensions_of_bonding": 3, "is_polar": false, "nearest_neighbours_Å": {"Nb–O": 1.79, "Al–O": 1.81}, "neighbours": {"Al1, Al2, Al3, Al4, Al5 and Al6": "6 O at 1.81 to 2.08 Å [AlO₆ octahedron, uneven bonds, angles 77 to 103°]", "Nb1, Nb3, Nb4, Nb5 and Nb6": "6 O at 1.79 to 2.32 Å [NbO₆ octahedron, uneven bonds, angles 70 to 111°]", "Nb2": "6 O (5 at 1.79 to 2.02 and 1 at 2.40 Å) [NbO₆ octahedron, uneven bonds, angles 74 to 107°]", "O1, O9, O16, O17 and O24": "1 Al at 1.82 to 1.85 Å and 2 Nb (1 at 1.87 to 1.91 and 1 at 2.30 to 2.32 Å)", "O2, O10, O18 and O23": "3 Al at 1.93 to 1.99 Å and 1 Nb at 2.18 to 2.19 Å", "O3, O6, O11, O19 and O21": "1 Al at 1.93 to 1.94 Å and 2 Nb at 1.96 to 1.97 Å", "O4, O5, O12, O13, O20 and O22": "1 Nb at 1.79 to 1.80 Å and 1 Al at 1.81 to 1.85 Å (Nb–O–Al 168 to 173°)", "O7": "2 Al at 1.85 and 1.95 Å and 1 Nb at 1.91 Å", "O8": "2 Al at 1.93 Å (155° apart) and 2 Nb at 2.14 and 2.40 Å", "O14": "2 Nb at 1.99 Å and 2 Al at 2.06 and 2.08 Å", "O15": "2 Al at 1.93 Å and 1 Nb at 2.02 Å"}, "shortest_distances_of_other_pairs_Å": {"Al–Al": 2.92, "Al–Nb": 3.09, "Nb–Nb": 3.33}, "lowest_mixture_of_other_formulas": [{"formula": "Nb2O5", "space_group": "C2/c", "share_of_atoms": 0.583, "formation_energy_eV_per_atom": -2.889, "structure_is_from": "the Materials Project"}, {"formula": "Al2O3", "space_group": "R-3c", "share_of_atoms": 0.417, "formation_energy_eV_per_atom": -3.308, "structure_is_from": "the Materials Project"}], "energy_above_that_mixture_meV_per_atom": -14}, "notes_on_the_results": {"notes": ["DFT reaches this structure both by itself and after a learned potential has taken the relaxation's first steps. No distortion of lower symmetry was looked for, except any that an order of spins or orbitals brings, so the crystal may be unstable against one.", "The crystal's relaxation began in space group P-1 with 72 atoms in the primitive cell, and ended within 0.03 Å of the higher symmetry of space group C2/m.", "Through their 6 O, Al1, Al3, Al5 and Al6 each share edges with 2 Al and 3 Nb, and corners with 2 Al (Al–O–Al 155°) and 2 Nb. Through its 6 O, Al2 shares edges with 1 Al and 3 Nb, and corners with 2 Al (Al–O–Al 154°) and 2 Nb. Through its 6 O, Al4 shares edges with 1 Al and 4 Nb, and corners with 2 Al (Al–O–Al 155°) and 2 Nb. Through their 6 O, Nb1 and Nb3 to Nb6 each share edges with 3 Al and 1 Nb, and corners with 2 Al and 2 Nb (Nb–O–Nb 147°). Through its 6 O, Nb2 shares edges with 4 Al and 1 Nb, and corners with 2 Al and 2 Nb (Nb–O–Nb 142°).", "The crystal lies 14 meV per atom above another structure of this formula, one from the Materials Project in space group C2/m too but with its atoms arranged differently. That structure has a formation energy of −3.091 eV per atom and 11.8 Å³ per atom, and is listed with 12 atoms in its primitive cell. On its own mesh of k-points, that structure's gap is 4.1 eV in r²SCAN.", "No moments survive from a start with parallel spins.", "The band gap is indirect, from a point near k = (1, 0.21, −0.25) to the zone-boundary point k = (0, 0, 0.5). The least direct gap lies at the zone-boundary point k = (1, 0, −0.5). Here k is in the reciprocal axes of the conventional cell."]}, "run_times": {"relaxation_and_ground_state": ["The learned potential PET-MAD, first guess at the structure, which DFT may not use (72 atoms): 35 s on 4 vCPUs (AMD EPYC).", "r²SCAN single point, 2 runs (72 atoms, 24 k-points, spin-polarised): 24 to 79 s each on 16 vCPUs.", "r²SCAN relaxation, 3 runs (72 atoms): from 15 s (15 k-points, 6 steps) to 38 s (60 k-points, 2 steps) on 16 vCPUs (AMD EPYC), summing to 85 s.", "r²SCAN single point with band energies, 3 runs (72 atoms, 24 k-points): from 33 s (bands at 58 k-points) to 75 s (bands at 15 k-points) on 16 vCPUs, summing to 2.5 min.", "Together these used 93 vCPU-minutes."]}}